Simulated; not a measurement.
{"formula": "Fe4N", "space_group": "P-1", "property": "relaxed structure and ground state", "method": {"name": "PBE+U (U = 3.5 eV on Fe)", "program": "dft", "in_general": "The crystal is relaxed with density functional theory in a plane-wave PAW code, using PBE+U, with spin. That is PBE, a GGA functional, with Dudarev's U of 2.4 eV on V, 2.8 eV on Cr, 3.9 eV on Mn, 3.5 eV on Fe, 3.32 eV on Co, 6.2 eV on Ni, 4.38 eV on Mo and 6.2 eV on W. DFT starts from a learned potential's guess (PET-MAD or PET-OMat) where that lies near the starting structure, and from the starting structure too where the guess goes far. A few collinear magnetic orders are tried wherever a moment survives, and the relaxation keeps the starting symmetry unless such an order, or an order of the orbitals, lowers it. All this is at 0 K, for perfectly ordered crystals, without zero-point energy, spin–orbit coupling or long-range dispersion forces. Each U acts on the metal's d orbitals, made orthogonal to its neighbours' orbitals. The values are those that Wang et al. use (2021, Sci. Rep. 11, 15496), but we refitted V's, Cr's and Fe's to measured enthalpies, since theirs act on other orbitals and are too strong on these. With a U the d electrons can settle in several states. So where a magnetic ion's electrons have a choice of orbitals, or a magnet has little or no gap, the DFT code searches for the lowest state within the cell. Where its orbitals have less symmetry than the crystal, the atoms are free to follow.", "caveats": ["The U was chosen for oxides and halides, and favours moments. In our tests of r²SCAN+U the alloy FeAl, which has no magnetic order, got 2.7 μB on Fe.", "This is the accepted structure, with N in an octahedron of Fe. It has also been described in P-43m."]}, "notes": ["The U was chosen for oxides and halides, and favours moments. In our tests of r²SCAN+U the alloy FeAl, which has no magnetic order, got 2.7 μB on Fe."], "caution": "Some of these results are doubtful; see the notes after them.", "values": {"volume_Å3_per_atom": 12.54, "density_g_per_cm3": 6.29, "band_gap_eV": 0.0, "magnetic_order": "ferrimagnetic", "net_spin_moment_μB_per_formula_unit": 5.55, "largest_atomic_spin_moment_μB": 2.96}, "structure": {"cell": {"a": 3.907, "b": 3.967, "c": 4.048, "alpha": 90.38, "beta": 91.53, "gamma": 90.18}, "sites": [["Fe", "1a", 0, 0, 0], ["Fe", "1e", 0.5, 0.5, 0], ["Fe", "1f", 0.5, 0, 0.5], ["Fe", "1g", 0, 0.5, 0.5], ["N", "1b", 0, 0, 0.5]], "relaxed_in": "PBE+U (U = 3.5 eV on Fe)", "starting_structure": "a calculated one from the Alexandria database", "before_relaxation": {"space_group": "Pm-3m", "cell": {"a": 3.793}, "sites": [["Fe", "1a", 0, 0, 0], ["Fe", "3c", 0, 0.5, 0.5], ["N", "1b", 0.5, 0.5, 0.5]]}}, "notes_on_the_results": {"notes": ["Relaxed Fe₄N: space group P-1, which is within 0.1 Å of space group P2/m, 5 atoms in the primitive cell, 12.54 Å³ per atom, 6.29 g/cm³", "The crystal began in space group Pm-3m with 5 atoms in the primitive cell, and lost some of that symmetry.", "Neighbours: Fe1 has 2 N at 2.02 Å (180° apart) and 12 Fe at 2.77 to 2.85 Å. Fe2 has 12 Fe at 2.77 to 2.85 Å [cuboctahedron]. Fe3 has 2 N at 1.95 Å (180° apart) and 12 Fe at 2.77 to 2.85 Å. Fe4 has 2 N at 1.98 Å (180° apart) and 12 Fe at 2.77 to 2.85 Å. N has 6 Fe (2 at 1.95, 2 at 1.98 and 2 at 2.02 Å) [NFe₆ octahedron].", "Formation energy: not given, since in PBE+U it is measured from an energy of Fe fitted to oxides and halides, which may not hold here. In our tests in r²SCAN+U such fitted energies put FeS₂, MoS₂, VN, WC and NiAl 0.3 to 0.6 eV per atom above their measured enthalpies.", "Energy above competing phases: not given, for the same reason.", "Magnetism: ferrimagnetic, with a net moment of 5.55 μB per formula unit (μ₀M = 1.031 T). Spins are opposed in all of the Fe2–Fe4 pairs at 2.77 Å and in none of the Fe1–Fe2 pairs at 2.78 Å. The pairs that N bridges at over 140° are Fe–N–Fe at 3.91 to 4.05 Å (180°), all parallel. The moments within atomic spheres, whose radii are about 0.4 of each atom's shortest bond and so grow with it, are Fe2 2.96, Fe1 2.58, Fe4 −2.74, Fe3 2.68 μB.", "This is the lowest state found from 48 collinear starts. On one structure close to the final one, rougher runs with fewer k-points give the states these energies in meV per Fe, by the share of pairs that are opposed: none of Fe2–Fe3 at 2.77 Å, all of Fe1–Fe4 at 2.77 Å, all of Fe1–Fe2 at 2.78 Å, none of Fe4–Fe4 at 3.91 Å, none of Fe3–Fe3 at 3.97 Å and none of Fe1–Fe1 at 4.04 Å, −56; this order (none of Fe2–Fe3 at 2.77 Å, all of Fe1–Fe4 at 2.77 Å, none of Fe1–Fe2 at 2.78 Å, none of Fe4–Fe4 at 3.91 Å, none of Fe3–Fe3 at 3.97 Å and none of Fe1–Fe1 at 4.04 Å), −54; all of Fe2–Fe3 at 2.77 Å, all of Fe1–Fe4 at 2.77 Å, none of Fe1–Fe2 at 2.78 Å, none of Fe4–Fe4 at 3.91 Å, none of Fe3–Fe3 at 3.97 Å and none of Fe1–Fe1 at 4.04 Å, −47; none of Fe2–Fe3 at 2.77 Å, all of Fe1–Fe4 at 2.77 Å, half of Fe1–Fe2 at 2.78 Å, all of Fe4–Fe4 at 3.91 Å, all of Fe3–Fe3 at 3.97 Å and all of Fe1–Fe1 at 4.04 Å, −45; parallel, 0. With each relaxed and with the full k-points, this state lies 39 meV per Fe below parallel spins. The list leaves out further states, from −46 up.", "By our own fit to the orders' energies, the couplings compete. So a non-collinear order, which this search leaves out, may be lower.", "Occupations of the d shells' natural orbitals, out of 1 for each spin, with U = 3.5 eV on Fe: Fe2, majority 0.99, 0.98 × 3, 0.97 and minority 0.85, 0.78, 0.08, 0.07, 0.06; Fe1, majority 0.99, 0.98 × 2, 0.97, 0.87 and minority 0.84, 0.64, 0.29, 0.10, 0.08; Fe4, majority 0.99, 0.98 × 2, 0.97, 0.89 and minority 0.93, 0.55, 0.11, 0.10, 0.04; Fe3, majority 0.99 × 2, 0.98 × 2, 0.87 and minority 0.91, 0.50, 0.18, 0.11, 0.09.", "These electrons may settle in several states, and this is the lowest that a search found in this cell. Their orbitals have less symmetry than the starting structure, and the atoms were free to follow. A run that starts from free atoms' orbitals, with high parallel spins, ends instead in another metallic state. That lies 46 meV per atom above the lowest state that a search of the orbitals finds, with both on a starting guess that a learned potential had relaxed and DFT hadn't.", "Band gap (PBE+U): none, so it is a metal. The density of states at the Fermi level, averaged over about 0.1 eV, is 0.31 per eV per atom. Its spin polarisation is 35%, in favour of the minority spin."], "on_the_method": {"caveats": ["By our own fit to the orders' energies, the couplings compete. So a non-collinear order, which this search leaves out, may be lower.", "Formation energy: not given, since in PBE+U it is measured from an energy of Fe fitted to oxides and halides, which may not hold here. In our tests in r²SCAN+U such fitted energies put FeS₂, MoS₂, VN, WC and NiAl 0.3 to 0.6 eV per atom above their measured enthalpies."]}}, "run_times": {"this_calculation": ["The learned potential PET-OMat, first guess at the structure, which DFT may not use (5 atoms): 9 s on 4 vCPUs (AMD EPYC).", "PBE+U single point, 6 runs (5 atoms, spin-polarised): from 7 s (90 k-points, light settings) to 3.4 min (128 k-points) on 4 vCPUs, summing to 6.5 min.", "PBE+U single point, 2 runs (10 atoms, 275 k-points, spin-polarised, light settings): 73 s to 2.7 min each on 16 vCPUs (AMD EPYC).", "PBE+U search for the lowest filling of the orbitals, 3 runs (5 atoms, spin-polarised, light settings): from 23 s (36 k-points) to 7.6 min (54 k-points) on 4 vCPUs, summing to 11 min.", "PBE+U relaxation, 2 runs (5 atoms, spin-polarised): 49 s (686 k-points, 8 steps) and 4.7 min (588 k-points, 7 steps) on 4 vCPUs.", "PBE+U relaxation, 2 runs (5 atoms, spin-polarised): 22 min (640 k-points, 18 steps) and 22 min (1,400 k-points, 6 steps) on 16 vCPUs (Intel Xeon).", "PBE+U single point, 28 runs (5 atoms): from 5 s (90 k-points, spin-polarised, light settings) to 2.1 min (128 k-points, spin-polarised) on 4 vCPUs, summing to 20 min.", "PBE+U single point, 30 runs (10 atoms, spin-polarised, light settings): from 10 s (300 k-points) to 84 s (270 k-points) on 16 vCPUs, summing to 15 min.", "PBE+U relaxation (5 atoms, 588 k-points, spin-polarised, 11 steps): 88 s on 4 vCPUs (Intel Xeon).", "PBE+U relaxation, 17 runs (spin-polarised): from 35 s (5 atoms, 640 k-points, 8 steps) to 4.5 min (5 atoms, 1,458 k-points, 16 steps) on 16 vCPUs, summing to 27 min.", "PBE+U single point with band energies, 2 runs (5 atoms, 1,458 k-points, bands at 809 k-points, spin-polarised): 27 to 37 s each on 16 vCPUs (Intel Xeon).", "Together these used 27 vCPU-hours."]}}